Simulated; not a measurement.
{"formula": "ScTa6Cl18", "space_group": "R-3", "property": "electric field gradients and quadrupole couplings", "method": {"name": "r²SCAN", "program": "dft", "known_error": "In our tests on 74 crystals, none a known magnet or with a U, 83 quadrupole couplings lay typically 10% from the measured ones, but small ones can be far off, and in four salts with nearly degenerate d orbitals Fe's Mössbauer splittings were mostly 1.6 to 3 times too large."}, "notes": ["The gradients are for atoms at rest. Vzz is the tensor's principal value of largest size. A coupling is the size of eQVzz/h, for the isotope's tabulated quadrupole moment Q (Stone, IAEA, INDC(NDS)-0833, 2021). A site's number counts its element's sites in the structure's order.", "Spin–orbit coupling is left out, which can move the gradients at and beside Ta. In our tests it moved some heavy elements' by next to nothing, and Bi's in Bi₂Se₃ by over half.", "The gradients are those of the magnetic state, whose order, uneven filling of the orbitals or slight distortion can give a site a gradient or an asymmetry that the structure's symmetry forbids. Where it makes a site's atoms differ, the largest is given. An NQR line leaves out the hyperfine field of that order, which would split it.", "The remaining notes are on the crystal's structure and ground state.", "r²SCAN can choose the wrong magnetic order, or give one to a crystal that really has none."], "caution": "The crystal's structure or ground state is in some doubt; see the notes after the results.", "values": {"sites": {"Sc": {"Vzz_1e21_V_per_m2": -0.32, "asymmetry": 0.0, "isotope": "45Sc", "quadrupole_coupling_size_MHz": 1.71, "highest_NQR_line_MHz": 0.366}, "Ta": {"Vzz_1e21_V_per_m2": -13.4, "asymmetry": 0.03, "isotope": "181Ta", "quadrupole_coupling_size_MHz": 1029, "highest_NQR_line_MHz": 220}, "Cl1": {"Vzz_1e21_V_per_m2": 12.3, "asymmetry": 0.29, "Vzz_axis": "at 27° to its shortest bond (to Sc)", "isotope": "35Cl", "quadrupole_coupling_size_MHz": 24.3, "highest_NQR_line_MHz": 12.3}, "Cl2": {"Vzz_1e21_V_per_m2": -8.54, "asymmetry": 0.55, "Vzz_axis": "at 89° to its shortest bond (to Ta)", "isotope": "35Cl", "quadrupole_coupling_size_MHz": 16.9, "highest_NQR_line_MHz": 8.85}, "Cl3": {"Vzz_1e21_V_per_m2": -8.36, "asymmetry": 0.54, "Vzz_axis": "at 90° to its shortest bond (to Ta)", "isotope": "35Cl", "quadrupole_coupling_size_MHz": 16.5, "highest_NQR_line_MHz": 8.65}}}, "structure": {"cell": {"a": 9.303, "c": 25.008}, "sites": [["Sc", "3a", 0, 0, 0], ["Ta", "18f", 0.0471, 0.1994, 0.5476], ["Cl", "18f", 0.0173, 0.2292, 0.9422], ["Cl", "18f", 0.0479, 0.2525, 0.1677], ["Cl", "18f", 0.0547, 0.2344, 0.3888]], "relaxed_in": "r²SCAN", "starting_structure": "a guess, made by putting other elements into another crystal's structure, and relaxing or resizing it with learned potentials"}, "ground_state": {"method": "r²SCAN", "program": "dft", "energy_above_hull_meV_per_atom": 0, "magnetic_order": "ferromagnetic", "kind_of_order_is_decided_in_this_method": false}, "notes_on_the_results": {"notes": ["By Löwdin's projections, Cl1's p orbital along the axis of Vzz holds 1.71 electrons, and the two across it 1.90 each on average; Cl2's p orbital along the axis of Vzz holds 1.85 electrons, and the two across it 1.71 each on average; Cl3's p orbital along the axis of Vzz holds 1.85 electrons, and the two across it 1.71 each on average. These counts move charge from anions to cations, so they compare only between sites with like neighbours, and to about 0.03 electron. In our tests an imbalance of under 0.2 electron followed the gradient poorly.", "The remaining notes are on the crystal's structure and ground state.", "In r²SCAN, a gap as narrow as this crystal's is often half the real one, or less."]}, "run_times": {"this_property": ["r²SCAN single point with electric field gradients (25 atoms, 4×4×4 k-mesh, spin-polarised): 50 s on 16 vCPUs (Intel Xeon).", "r²SCAN single point (25 atoms, 4×4×4 k-mesh, spin-polarised): 48 s on 16 vCPUs (Intel Xeon).", "Together these used 26 vCPU-minutes."]}}